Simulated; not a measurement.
{"formula": "C4HBr2NO2", "space_group": "P2_1/c", "property": "orbital make-up of the electronic states", "method": {"name": "r²SCAN+rVV10, with Löwdin's projections of the states", "program": "our DFT code", "known_error": "In our tests on 61 crystals, our DFT code and VASP agreed within 0.05 eV on a centre and 1 point on a share nine times in ten, but another choice of orbitals often changes a share by 10 to 60% of itself, and typically moves a centre by 0.1 eV, or by 0.3 for an early metal's d and 0.7 for a metal's p."}, "notes": ["Our DFT code projects the states on free atoms' orbitals, made orthogonal by Löwdin's method, and our own script averages over energy, so counts and shares are approximate.", "A shell's centre is the mean energy of the middle 80% of its filled states, over all its element's atoms, and its marks are the means around their 10% and 90% points. Its count includes its share of the bonds, so a formally empty shell has one too.", "Energies are from the valence-band top, and states are counted down to −12 eV. A shell may have gaps between its marks, so its centre is a mean and needn't be a level. Weight in a distant band can pull a mark far out, and the centre too.", "The shares of the highest filled and the lowest empty state are means over any states that are degenerate with them. Those within 0.3 eV can differ, since a flatter band nearby can outweigh that state.", "The rest of the states lies in shells that aren't named, such as most elements' outer s, or in no orbital, as between the atoms.", "These states are calculated without spin–orbit coupling, which would split Br 4p.", "The remaining notes are on the crystal's structure and ground state.", "In a crystal of molecules, the gap in r²SCAN+rVV10 was typically 35 to 45% narrower than by G₀W₀ in our tests."], "caution": "Some of these results are doubtful; see the notes after them.", "structure": {"cell": {"a": 10.064, "b": 8.004, "c": 7.519, "beta": 98.07}, "sites": [["C", "4e", 0.1058, 0.0668, 0.3742], ["C", "4e", 0.2194, 0.5216, 0.9851], ["C", "4e", 0.2393, 0.2372, 0.0285], ["C", "4e", 0.2992, 0.0941, 0.5745], ["H", "4e", 0.0625, 0.1737, 0.848], ["O", "4e", 0.0129, 0.0059, 0.275], ["O", "4e", 0.2798, 0.1028, 0.0864], ["N", "4e", 0.1248, 0.2349, 0.407], ["Br", "4e", 0.2314, 0.7492, 0.4911], ["Br", "4e", 0.456, 0.0661, 0.7297]], "relaxed_in": "r²SCAN+rVV10", "starting_structure": "a measured one from the Crystallography Open Database"}, "values": {"filled_shells": {"C 2p": {"electrons_per_atom": 2.2, "centre_eV": -5.82, "lower_mark_eV": -9.9, "upper_mark_eV": -1.6}, "H 1s": {"electrons_per_atom": 0.5, "centre_eV": -8.49, "lower_mark_eV": -9.9, "upper_mark_eV": -5.5}, "O 2p": {"electrons_per_atom": 4.6, "centre_eV": -3.75, "lower_mark_eV": -7.1, "upper_mark_eV": -1.1}, "N 2p": {"electrons_per_atom": 3.9, "centre_eV": -6.11, "lower_mark_eV": -10.9, "upper_mark_eV": -1.3}, "Br 4p": {"electrons_per_atom": 4.9, "centre_eV": -2.36, "lower_mark_eV": -5.7, "upper_mark_eV": -0.6}}, "shares_within_0.3_eV_of_the_valence_band_top_percent": {"Br 4p": 63, "C 2p": 26, "N 2p": 8, "O 2p": 1, "the rest": 1}, "shares_within_0.3_eV_of_the_conduction_band_bottom_percent": {"C 2p": 61, "O 2p": 27, "Br 4p": 9, "the rest": 3}, "shares_of_the_highest_filled_state_percent": {"Br 4p": 67, "C 2p": 24, "N 2p": 7, "O 2p": 1, "the rest": 1}, "shares_of_the_lowest_empty_state_percent": {"C 2p": 62, "O 2p": 27, "Br 4p": 9, "the rest": 2}}, "ground_state": {"method": "r²SCAN+rVV10", "program": "our DFT code", "energy_above_hull_meV_per_atom": 224, "magnetic_order": "none"}, "notes_on_the_results": {"notes": ["What a shell has below the lowest energy that is counted, as in the 2s bands of N, O and F, is left out, so its count can be short. That limit may run through a band here, so the marks and centres of N 2p may depend on it.", "The remaining notes are on the crystal's structure and ground state.", "Its volume ends 6% smaller than in the measured structure from which it began. The calculation leaves out thermal and zero-point expansion."]}, "run_times": {"this_property": ["Our DFT code, r²SCAN+rVV10 single point with density of states (40 atoms, 36 k-points, 336-point k-mesh for the density of states): 1.8 min on 16 vCPUs (Intel Xeon)."]}}